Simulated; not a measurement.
{"formula": "AuAlTe2", "space_group": "P-1", "property": "Mössbauer parameters", "of": {"nucleus": "197Au"}, "method": {"name": "r²SCAN+rVV10", "program": "dft", "known_error": "Those of linear gold(I) were 11 to 38% too small, and those of square-planar gold(III) up to 1.9 mm/s off, most of all where the measured one is near zero."}, "notes": ["Spin–orbit coupling is left out, which can move the gradients at and beside Au and Te. In our tests it moved some heavy elements' by next to nothing, and Bi's in Bi₂Se₃ by over half.", "The remaining notes are on the crystal's structure and ground state.", "Without spin–orbit coupling, a narrow gap in r²SCAN+rVV10 of a compound of Sb, Te, Hg or Tl can be too wide as well as too narrow.", "With spin–orbit coupling a gap in r²SCAN+rVV10 is usually too narrow, so it needn't be nearer the real one than the gap without."], "values": {"sites": {"Au": {"isomer_shift_mm_per_s": null, "quadrupole_splitting_mm_per_s": -0.22, "Vzz_1e21_V_per_m2": -2.06, "asymmetry": 0.39, "Vzz_axis": "towards a neighbouring Al"}}}, "structure": {"cell": {"a": 5.397, "b": 6.569, "c": 6.543, "alpha": 86.3, "beta": 88.56, "gamma": 89.97}, "sites": [["Au", "2i", 0.0019, 0.2695, 0.4997], ["Al", "2i", 0.5, 0.2484, 0.4999], ["Te", "2i", 0.2717, 0.0163, 0.2367], ["Te", "2i", 0.2868, 0.4828, 0.7766]], "relaxed_in": "r²SCAN+rVV10", "starting_structure": "a calculated one from the Alexandria database"}, "ground_state": {"method": "r²SCAN+rVV10", "program": "dft", "energy_above_hull_meV_per_atom": 68, "magnetic_order": "none"}, "notes_on_the_results": {"notes": ["The parameters are for atoms at rest. Velocities are for the γ ray of 77.3 keV. The splitting has the sign of eQVzz, for the ground level's tabulated quadrupole moment Q of +547 mb (Stone, IAEA, INDC(NDS)-0833, 2021).", "At Au the isomer shift comes out as −0.49 mm/s.", "By Löwdin's projections in the DFT code, Au's d orbitals hold 9.74 electrons, and dxy + dx²−y² − (dxz + dyz)/2 − dz² is +0.06, with z along the axis of Vzz. These counts move charge from anions to cations, so they compare only between sites with like neighbours, and to about 0.03 electron. A positive imbalance makes Vzz more positive, but uneven p orbitals, which aren't counted, often outweigh it.", "The isomer shift is against a source in Pt, from the density at the nucleus by a straight line that is fitted to the measured shifts of 12 sites. It misses those by nearly a fifth of their range, so the shift isn't given as a value.", "The remaining notes are on the crystal's structure and ground state.", "Another structure of this formula, one from OQMD in space group Ibam, lies 61 meV per atom below the crystal."]}, "run_times": {"this_property": ["r²SCAN+rVV10 single point with electric field gradients (8 atoms, 180 k-points): 18 s on 4 vCPUs (Intel Xeon).", "r²SCAN+rVV10 single point (8 atoms, 180 k-points): 21 s on 16 vCPUs (Intel Xeon).", "Together these used 6.8 vCPU-minutes."]}}